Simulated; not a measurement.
{"film": "amorphous InGaZnO₄", "defect": "one F in place of an O", "series": "F atoms in place of O in amorphous InGaZnO₄, from site to site", "method": "Plane-wave PAW DFT in our DFT code, at the one k-point (¼, ¼, ¼) and at the film's own fixed lattice. r²SCAN found the structures, with the middle of a smooth cutoff at 330 eV in the searches and then at 540 eV. HSE06, DD-PBE0 and HISS are single points at those structures, at 510 eV. DD-PBE0 has 1/ε∞ = 0.276 of exact exchange, by the film's calculated ε∞, and HISS is a double range-separated hybrid. An even number of electrons was relaxed without spin, and then tested for a lower magnetic state in r²SCAN, but not in the hybrids. \"HSE06, relaxed\" is no single point, but has each structure converged again in HSE06. At each charge DFT relaxed starting structures about the site. Where a first round of those gave a form of the wanted sort, with an even number of electrons, a learned potential proposed more. The lowest form of that sort was taken, which needn't be the lowest in the cell. Where hops were searched, it then settled, step by step, into any lower minimum that it reaches with its charge kept, either over less than 0.2 eV or, if that minimum is no hop away, by a way no higher than its lowest hop. The film wasn't annealed about it. At +1 it's the ion F⁻ at the chosen O's site, or within 2.5 Å of it. At −1, r²SCAN searched for a form that traps two further electrons on metals, of which one lies within 4.2 Å of that site or of the ion. Where there is none, or the level (+1/−1) lies over the conduction edge, it's a shallow donor as far as this search shows, and any such trap is at most metastable. Its starts had the ion at or beside its site, so that form and level are for an ion that has had no time to diffuse away. Parting into a neutral vacancy and a distant ion is often lower, and is estimated apart, where both were calculated. That adds the vacancy's formation energy to that of the added ion that is its cell's lowest in r²SCAN, with no interaction or barrier. Charge 0 wasn't searched, since all three traps of one electron that we tested gave it to the band in a larger cell. A formation energy has the Fermi level at the same method's conduction edge, counts F from ½F₂ and O from ½O₂ at rest, and has Kumagai and Oba's correction for a charge's images. A level (q/q′) is the Fermi level at which those charges' lowest forms tie. Unless they say otherwise, levels are counted from the same method's conduction edge in the perfect cell, with its atoms at rest, so a positive one is in the band. The valence edge is that cell's highest filled level, and a level under it means that the holes would rather be in the band. Two charges' forms may lie at different places, and what is calculated from both then includes the energy of that move. The edges are from a 2×2×2 mesh through Γ. Electrons that spread over more than a quarter of the atoms are the band's, and give no value. Atoms' charges and spins, lengths and harmonic wavenumbers are r²SCAN's, the last with all but the defect's own atoms held. A free energy adds the ideal gases, those atoms' modes and an O₂'s spin states, less the chosen O's three modes for each O of the film that those atoms include or replace, and no other change in the film's vibrations or edges. To see whether the glass itself had relaxed, each of r²SCAN's forms was undone and relaxed, which can miss a gain. A form one hop away wasn't, and may include one. It's the end of a hop that was recorded, and others may end lower. In, Ga and Zn count as bonded to O, F or N within 2.65, 2.35 and 2.5 Å, and to Cl within 0.35 more. Two anions are bonded within 2.1 Å, or 2.3 with Cl. A metal's count of O leaves out an added O₂. Its bond to O is broken or made if it passes that length by 0.15 Å on both sides. Coordinates are in Å from the middle of the defect's anions, or from the O that has most of a lone hole, as are a form's distances to the chosen site and to other forms. The film's change leaves out any atom that is added or taken out, with its bonds.", "film's_making": "The film is modelled by 8 cubic, periodic and stoichiometric cells of 168 atoms, with no surface and no hydrogen of their own. A learned potential cooled each from a melt, at 10 K/ps from 1,900 to 700 K, at no pressure. r²SCAN relaxed the cells to zero pressure, though a cube keeps a shear stress of about 1 GPa, and aged them: it put a vacancy (neutral, and +2) or a proton at each O, or a hydride beside each metal atom, relaxed, undid that and relaxed again, and kept any form that was over 0.04 eV lower with no O–O or metal–metal bond. A wider search can still find lower ones. A sputtered or ALD film isn't made so, and its structure may differ.", "known_errors": "At 30 sites of ten such defects in three compositions, r²SCAN's search was repeated with up to twice the starts and other random shakes. Of their 55 forms, 51 kept their energy within 0.05 eV. The other four differed by 0.3 to 0.5 eV (20 to 35% of r²SCAN's mean gap), two each way, so a search can miss a lower form. The two that fell were among the five traps beside F or Cl, so the level (+1/−1) may well be too high, there by 0.15 eV. In cells four times as large, relaxed again in r²SCAN at the lower cutoff and with no new search, 55 formation energies moved by 0.13 eV, and 39 levels by 0.12 (root mean squares; both about 9% of that gap). Those of charged added O, of two holes and of two trapped electrons moved by up to 0.5. At the same structures, 16 r²SCAN levels differed in VASP by 0.04 eV, and 47 formation energies by 0.08 (root mean squares; 3 and 6% of that gap). From each method's conduction edge, 27 two-electron levels of added O, and of N, F or Cl in an O's place, lay on average 0.60 eV higher in r²SCAN than in the RPA with G₀W₀'s edge, and 0.42 higher in HSE06 (20 and 14% of G₀W₀'s gap). DD-PBE0's and HISS's differed from the RPA's by 2 and 4% of it (root mean squares).", "lab_check": "No energy or level of this defect in an amorphous film was compared with a measurement, so those and their trends with composition are unchecked. In crystals, the enthalpies of making ZnF₂ and GaF₃ from their metals' oxides and F₂, with O₂ given off, were compared with measured ones, at 298 K and with r²SCAN's harmonic modes. HSE06's were 2.5% off (0.05 eV for each F; a root mean square), within our bar of 0.2 eV, r²SCAN's and DD-PBE0's 3%, and HISS's 6%. In crystalline In₂O₃ and ZnO, r²SCAN's search found no form that traps further electrons. That agrees with measured films of In₂O₃ and (Mg,Zn)O, in which F is a shallow donor, though most of their F gives no carrier. HSE06's gap of amorphous InGaZnO₄ is 21% under measured ones, and DD-PBE0's and HISS's are 8 to 9% over.", "cell": {"atoms": "In24 Ga24 Zn24 O96", "side_Å": 12.84, "film's_density_g/cm³": 5.84}, "site": "cell 5, site 92 (In3Ga), an O that was chosen at random, apart from its cell's others", "that_O_in_the_perfect_film": {"its_metals_(and_how_many_O_each_has)": "Ga at 1.83 Å (4 O), In at 2.11 Å (6 O), In at 2.18 Å (6 O), In at 2.27 Å (6 O)", "Bader_charge_e": -1.32, "electron's_potential_energy_over_the_mean_at_O_eV": -0.35, "atoms_within_3.5_Å_of_it_xyz": "O 0.00 0.00 0.00; Ga 1.01 -0.91 -1.23; In 0.20 1.42 1.54; In -1.60 -1.19 0.88; In -1.25 1.20 -1.47; O -0.06 -0.19 -2.61; O -2.75 0.32 -0.26; O -1.21 2.52 0.25; O -1.66 0.58 2.29; O 0.10 -2.14 2.01; O 2.56 0.07 -1.48; O 1.01 -2.68 -0.77; O 2.18 2.14 0.67; O -2.12 -2.39 -0.85; Ga 2.43 1.94 -1.20; O 1.22 0.25 3.09; O 0.80 2.70 -1.80"}, "cell's_gap_eV": {"r²SCAN": 1.36, "HSE06": 2.48, "DD-PBE0": 3.43, "HISS": 3.39, "HSE06, relaxed": 2.52}, "calculated_static_permittivity_in_the_correction": 13.1, "charges": [{"charge": "+1", "starting_structures": "26", "it_is": "a fluoride ion", "its_anions": [{"atom": "F", "its_metals_(and_how_many_O_each_has)": "Ga at 2.13 Å (4 O), In at 2.21 Å (5 O), In at 2.31 Å (5 O), In at 2.45 Å (5 O)", "Bader_charge_e": -0.81}], "from_the_chosen_site_Å": 0.19, "film's_change": {"furthest_move": "O by 0.94 Å", "move_over_0.5_Å": "1 O", "bonds_broken": "1 Zn–O", "bonds_made": "1 Ga–O"}, "atoms_within_3.5_Å_xyz": "F 0.00 0.00 0.00; Ga 1.07 -1.04 -1.53; In 0.06 1.52 1.59; In -1.78 -1.18 0.89; In -1.38 1.30 -1.55; O -0.16 -0.09 -2.58; O 2.44 0.20 -1.29; O 0.71 -2.62 -0.64; O -2.80 0.36 -0.31; O -1.29 2.52 0.23; O -0.12 -2.03 2.04; O -1.77 0.61 2.24; O 1.99 2.26 0.73; Ga 2.26 2.04 -1.15; O 1.06 0.34 3.11; O 0.64 2.79 -1.82; O -2.36 -2.35 -0.82", "its_own_atoms'_wavenumbers_cm⁻¹": [367, 271, 244], "formation_energy_eV": {"r²SCAN": -0.91, "HSE06": -0.62, "DD-PBE0": -0.21, "HISS": -0.17, "HSE06, relaxed": -0.57}, "of_which_the_images'_correction_in_r²SCAN_eV": 0.1, "to_add_for_a_free_energy_eV": {"against": "1 bar of F₂ and 0.2 bar of O₂", "100 °C": -0.07, "250 °C": -0.1, "400 °C": -0.13}}, {"charge": "−1", "starting_structures": "43, of which 29 shared their charge with a band, or had no bond to hold it", "it_is": "a fluoride ion, with two electrons trapped near it", "its_anions": [{"atom": "F", "its_metals_(and_how_many_O_each_has)": "Ga at 2.13 Å (4 O), In at 2.21 Å (5 O), In at 2.32 Å (5 O), In at 2.50 Å (5 O)", "Bader_charge_e": -0.82}], "trapped_electrons": {"of_the_highest_filled_level": "Zn with 3 O has 22% (and gains 0.57 e), Zn with 3 O has 20% (and gains 0.46 e)", "closest_of_those_metals": "Zn–Zn at 2.47 Å, against 3.09 in the perfect film"}, "from_the_chosen_site_Å": 0.23, "film's_change": {"furthest_move": "O by 2.22 Å", "move_over_0.5_Å": "5 O, 3 Zn and 1 Ga", "bonds_broken": "1 In–O, 1 Ga–O and 7 Zn–O", "bonds_made": "1 In–O, 2 Ga–O and 2 Zn–O"}, "atoms_within_3.5_Å_xyz": "F 0.00 0.00 0.00; Ga 1.02 -1.02 -1.56; In 0.04 1.54 1.58; In -1.85 -1.10 0.87; In -1.40 1.35 -1.57; O -0.23 -0.06 -2.57; O 0.58 -2.60 -0.69; O 2.40 0.23 -1.44; O -1.27 2.56 0.18; O -2.82 0.43 -0.34; O -1.78 0.68 2.19; O -0.40 -2.08 2.10; O 1.90 2.31 0.66; O 1.12 0.30 3.01; Ga 2.22 2.05 -1.20; Zn 1.28 -2.93 1.26; O 0.64 2.84 -1.88; O -2.49 -2.29 -0.83", "its_own_atoms'_wavenumbers_cm⁻¹": [368, 262, 229], "trapped_electrons'_Kohn–Sham_level_from_the_conduction_edge_eV": {"r²SCAN": 0.04, "HSE06": -0.4, "DD-PBE0": -1.19, "HISS": -0.77, "HSE06, relaxed": -0.53}, "formation_energy_eV": {"r²SCAN": 1.13, "HSE06": 1.06, "DD-PBE0": 0.7, "HISS": 0.91, "HSE06, relaxed": 1.0}, "of_which_the_images'_correction_in_r²SCAN_eV": 0.09, "to_add_for_a_free_energy_eV": {"against": "1 bar of F₂ and 0.2 bar of O₂"}}], "between_the_charges'_forms_in_r²SCAN_Å": {"+1 and −1": 0.1}, "levels_from_the_conduction_edge_eV": {"(+1/−1)": {"r²SCAN": 1.02, "HSE06": 0.84, "DD-PBE0": 0.46, "HISS": 0.54, "HSE06, relaxed": 0.79}}, "stablest_of_these_charges_at_the_conduction_edge,_before_any_hop": {"r²SCAN": "+1", "HSE06": "+1", "DD-PBE0": "+1", "HISS": "+1", "HSE06, relaxed": "+1"}, "those_methods_agree_on_it": true, "formation_energy_of_this_site's_bare_vacancy,_before_any_settling_elsewhere,_by_charge_eV": {"+2": {"r²SCAN": 4.07, "HSE06": 4.34, "DD-PBE0": 5.21, "HISS": 5.55, "HSE06, relaxed": 4.41}, "0": {"r²SCAN": 3.95, "HSE06": 3.73, "DD-PBE0": 3.8, "HISS": 4.24, "HSE06, relaxed": 3.73}}, "energy_of_filling_it_from_½F₂,_with_electrons_at_the_conduction_edge_eV": {"from charge 0 to +1": {"r²SCAN": -4.86, "HSE06": -4.35, "DD-PBE0": -4.02, "HISS": -4.41, "HSE06, relaxed": -4.31}, "from charge +2 to +1": {"r²SCAN": -4.98, "HSE06": -4.96, "DD-PBE0": -5.42, "HISS": -5.72, "HSE06, relaxed": -4.98}}, "if_it_parts_into_that_vacancy_and_a_distant_ion": {"added_ions_compared_in_this_cell": 4, "formation_energy_of_the_lowest_at_−1_eV": {"r²SCAN": -3.49, "HSE06": -3.49, "DD-PBE0": -3.95, "HISS": -4.19, "HSE06, relaxed": -3.53}, "its_sum_with_the_neutral_vacancy's_eV": {"r²SCAN": 0.47, "HSE06": 0.24, "DD-PBE0": -0.15, "HISS": 0.05, "HSE06, relaxed": 0.21}, "that_sum_over_the_searched_form_at_−1_eV": {"r²SCAN": -0.66, "HSE06": -0.82, "DD-PBE0": -0.84, "HISS": -0.87, "HSE06, relaxed": -0.79}, "level_(+1/−1)_with_that_sum,_from_the_conduction_edge_eV": {"r²SCAN": 0.69, "HSE06": 0.43, "DD-PBE0": 0.03, "HISS": 0.11, "HSE06, relaxed": 0.39}}, "notes": ["At charge −1, in r²SCAN, the highest filled level lies over the conduction edge or within 0.3 eV of it, so in a larger cell the band may take its electrons.", "At charge −1, the film doesn't go back once the defect is undone, but in r²SCAN stays 1.09 eV over where it began.", "In r²SCAN, HSE06, DD-PBE0, HISS and relaxed HSE06 it's a shallow donor here, unless the ion can leave its site behind, and this form at −1 is at most metastable."], "note_on_the_runs": "A run of rough relaxations has up to four, with the time of all and the steps of the longest.", "run_times": ["rough r²SCAN relaxations of a search, in our DFT code, 30 runs (168 atoms): 52 to 1,745 s each on 4 vCPUs (AMD EPYC, Intel Xeon).", "relaxations with a learned potential, and not DFT (168 atoms): 8 s on one shared H100.", "r²SCAN relaxation and single point, in our DFT code, 4 runs (168 atoms): 154 to 520 s each on 8 vCPUs (AMD EPYC, Intel Xeon).", "single points in HSE06, DD-PBE0, HISS, with the search for lower states, in our DFT code, 2 runs (168 atoms): 42 to 48 s each on one H100.", "HSE06 relaxation and single point, in our DFT code, 2 runs (168 atoms): 23 to 24 s each on one H100.", "r²SCAN force constants by finite differences, in our DFT code, 3 runs (168 atoms): 182 to 600 s each on 8 vCPUs (AMD EPYC, Intel Xeon).", "the molecule F₂ in each method, with its modes, in our DFT code (2 atoms): 120 s on 8 vCPUs (AMD EPYC).", "the molecule O₂ in each method, in our DFT code (2 atoms): 231 s on 8 vCPUs (AMD EPYC).", "r²SCAN relaxation and single point, in our DFT code (168 atoms): 12 s on one H200.", "single points in HSE06, DD-PBE0, HISS, with the search for lower states, in our DFT code (168 atoms): 46 s on one H200.", "HSE06 relaxation and single point, in our DFT code (168 atoms): 19 s on one H200.", "single points in r²SCAN, HSE06, DD-PBE0, HISS, with the search for lower states, in our DFT code (168 atoms): 130 s on one H100.", "single points in HSE06, with the search for lower states, in our DFT code (168 atoms): 35 s on one H200."]}